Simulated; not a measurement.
{"material": "Si₀.₅₆₂₅Ge₀.₄₃₇₅/Si₀.₉₀₆₂₅Sn₀.₀₉₃₇₅ on Si₀.₇₅Ge₀.₂₅(110)", "family": "junctions of silicon, germanium and tin", "design": {"substrate": "Si0.75Ge0.25", "face": "110", "first": "Si0.5625Ge0.4375", "second": "Si0.90625Sn0.09375"}, "junction": "Si₀.₅₆₂₅Ge₀.₄₃₇₅/Si₀.₉₀₆₂₅Sn₀.₀₉₃₇₅ on Si₀.₇₅Ge₀.₂₅(110)", "substrate": "Si0.75Ge0.25", "face": "110", "method": "VASP 6.6.1, with our DFT code for larger cells. Each layer is strained to the substrate's lattice and relaxed in r²SCAN+rVV10. Its band edges are HSE06's, plus the shift that spin–orbit coupling gives the valence edge in r²SCAN. A superlattice of the two, relaxed in r²SCAN, lines them up. An alloy's conduction edge is the centre of its lowest unfolded valley. An alloy's valence edge comes from the centre of its cell's three top levels, split again by the standard three-band formula, with its parents' calculated splitting under this strain and the cell's own strength of spin–orbit coupling. For both layers, our DFT code then relaxed the small cell and several random ones of 256 atoms in r²SCAN+rVV10, under the same strain, and calculated their levels in HSE06. The random cells' mean edges take the place of the small cell's. They are lined up with that cell by the mean potential at their atoms. The two programs' energies are matched at the small cell's highest filled and lowest empty levels, and our DFT code's unfolded weights are scaled to match VASP's in the small cell. The superlattice, the spin–orbit shift and the structures that are shown are the small cell's. In each random cell, the top levels that the strain leaves within 0.1 eV of the highest are averaged and split again, and a valley's centre leaves out levels over 1 eV above its median.", "check_against_measurements": {"summary": "Against 19 measured junctions on (001), the barrier for holes missed by 0.10 eV on average, which passed narrowly. Most were measured by only one laboratory each, 17 have pure silicon as one side, and only three differ in tin, by up to 10%. The four barriers for electrons all join silicon to alloys with at most 35% germanium, so those in germanium-rich or tin alloys are unchecked, as are junctions of germanium with its tin alloys, the (110) face and the gaps.", "properties": {"barrier for holes": {"bar": "met", "least_change_taken_as_resolved": "0.2 eV"}, "barrier for electrons": {"bar": "missed, with only four measured junctions against the six needed, though those were 0.05 eV off on average", "least_change_taken_as_resolved": "0.2 eV"}}}, "limits": "The atoms are at rest and the interfaces abrupt. Each layer is taken as coherent and uniform, whether or not it could be grown so. This method's gaps are mostly too small, by up to about 0.3 eV in cubic III–V compounds, 0.5 in cubic II–VI ones and 0.9 in ZnO, so it can close a narrow gap that is really open. The random cells' standard errors are only from the scatter between them, and their edges aren't known to have converged with their size. A widely spread valley's centre is only a rough stand-in for a band edge, since real states lie below it. It depends a little on how the two programs' energies are matched, and on how far up its levels are counted. Alloys of very unlike anions can have partly localised states above their valence edge. The check against measurements was made without the larger cells, so it doesn't test that step.", "definition": "A barrier is the step in energy that a carrier meets in passing from the first layer into the second, as the mean of the superlattice's two interfaces. For electrons it is the second layer's conduction edge less the first's, and for holes the first layer's valence edge less the second's.", "barriers_eV": {"HSE06": {"electrons": -0.189, "holes": 0.117}, "HSE06 with spin–orbit coupling": {"electrons": -0.189, "holes": 0.114}}, "alignment_as_calculated": "of type II, with electrons in the second layer and holes in the first, whose edges lie 0.74 eV apart, though its smaller barrier is near enough to zero for the method's error to change the type", "first_layer": {"material": "Si0.5625Ge0.4375", "cell": "one special quasirandom structure of 32 atoms, and 4 random cells of 256 for its edges", "unstrained_a_by_Vegards_law_A": 5.527, "mean_strain_in_plane_percent": -0.74, "strain_along_growth_axis_percent": 0.14, "mean_tensile_stress_in_plane_GPa": -1.2, "mean_bond_lengths_A": {"Ge–Ge": 2.428, "Si–Ge": 2.387, "Si–Si": 2.35}, "band_gap_eV": {"HSE06": 0.972, "HSE06 with spin–orbit coupling": 0.927}, "standard_errors_of_the_random_cells_mean_eV": {"valence_edge": 0.001, "conduction_edge": 0.002, "gap": 0.002}, "HSE06_valleys_above_conduction_edge_eV": {"Δ": [0.05, 0.05, 0.0], "X": [0.19, 0.19, 0.1], "L": [0.66, 0.66, 0.54, 0.54], "Γ": [1.76]}, "splitting_of_top_two_valence_bands_from_its_parents_under_this_strain_eV": 0.054, "small_cells_own_highest_level_above_the_valence_edge_eV": -0.017, "structure_before_relaxing": {"cell_A": [[7.758, 0.0, 0.0], [0.0, 10.972, 0.0], [0.0, 0.0, 7.851]], "symbols": ["Si", "Si", "Ge", "Si", "Si", "Si", "Si", "Si", "Si", "Si", "Ge", "Si", "Si", "Ge", "Si", "Ge", "Ge", "Si", "Si", "Si", "Ge", "Ge", "Si", "Ge", "Ge", "Ge", "Si", "Ge", "Ge", "Ge", "Si", "Ge"], "positions_A": [[0.0, 0.0, 0.981], [0.0, 1.372, 2.944], [1.94, 2.743, 2.944], [1.94, 4.114, 0.981], [0.0, 0.0, 4.907], [0.0, 1.372, 6.87], [1.94, 2.743, 6.87], [1.94, 4.114, 4.907], [0.0, 5.486, 0.981], [0.0, 6.858, 2.944], [1.94, 8.229, 2.944], [1.94, 9.6, 0.981], [0.0, 5.486, 4.907], [0.0, 6.858, 6.87], [1.94, 8.229, 6.87], [1.94, 9.6, 4.907], [3.879, 0.0, 0.981], [3.879, 1.372, 2.944], [5.819, 2.743, 2.944], [5.819, 4.114, 0.981], [3.879, 0.0, 4.907], [3.879, 1.372, 6.87], [5.819, 2.743, 6.87], [5.819, 4.114, 4.907], [3.879, 5.486, 0.981], [3.879, 6.858, 2.944], [5.819, 8.229, 2.944], [5.819, 9.6, 0.981], [3.879, 5.486, 4.907], [3.879, 6.858, 6.87], [5.819, 8.229, 6.87], [5.819, 9.6, 4.907]]}, "structure_after_relaxing": {"cell_A": [[7.758, 0.0, 0.0], [0.0, 10.972, 0.0], [0.0, 0.0, 7.827]], "symbols": ["Si", "Si", "Ge", "Si", "Si", "Si", "Si", "Si", "Si", "Si", "Ge", "Si", "Si", "Ge", "Si", "Ge", "Ge", "Si", "Si", "Si", "Ge", "Ge", "Si", "Ge", "Ge", "Ge", "Si", "Ge", "Ge", "Ge", "Si", "Ge"], "positions_A": [[0.02, 0.027, 0.971], [-0.016, 1.346, 2.928], [1.924, 2.746, 2.935], [1.902, 4.107, 0.962], [-0.008, 0.053, 4.898], [0.002, 1.373, 6.856], [1.894, 2.774, 6.85], [1.902, 4.109, 4.909], [-0.007, 5.464, 1.0], [-0.017, 6.811, 2.929], [1.894, 8.234, 2.905], [1.903, 9.615, 0.96], [0.02, 5.491, 4.872], [0.003, 6.838, 6.857], [1.922, 8.259, 6.877], [1.902, 9.615, 4.911], [3.859, 0.001, 0.999], [3.896, 1.398, 2.926], [5.835, 2.718, 2.906], [5.856, 4.08, 0.981], [3.889, 0.029, 4.87], [3.876, 1.43, 6.857], [5.862, 2.747, 6.877], [5.857, 4.079, 4.888], [3.886, 5.436, 0.971], [3.897, 6.866, 2.928], [5.863, 8.204, 2.935], [5.858, 9.584, 0.981], [3.857, 5.465, 4.901], [3.875, 6.895, 6.859], [5.835, 8.231, 6.85], [5.859, 9.584, 4.889]]}}, "second_layer": {"material": "Si0.90625Sn0.09375", "cell": "one special quasirandom structure of 32 atoms, and 4 random cells of 256 for its edges", "unstrained_a_by_Vegards_law_A": 5.535, "mean_strain_in_plane_percent": -0.89, "strain_along_growth_axis_percent": 0.42, "mean_tensile_stress_in_plane_GPa": -1.6, "mean_bond_lengths_A": {"Si–Si": 2.359, "Si–Sn": 2.517, "Sn–Sn": 2.678}, "band_gap_eV": {"HSE06": 0.9, "HSE06 with spin–orbit coupling": 0.852}, "standard_errors_of_the_random_cells_mean_eV": {"valence_edge": 0.015, "conduction_edge": 0.003, "gap": 0.016}, "HSE06_valleys_above_conduction_edge_eV": {"Δ": [0.08, 0.08, 0.0], "X": [0.2, 0.2, 0.06], "L": [1.04, 1.04, 0.9, 0.9], "Γ": [1.92]}, "splitting_of_top_two_valence_bands_from_its_parents_under_this_strain_eV": 0.065, "small_cells_own_highest_level_above_the_valence_edge_eV": 0.139, "structure_before_relaxing": {"cell_A": [[7.758, 0.0, 0.0], [0.0, 10.972, 0.0], [0.0, 0.0, 7.87]], "symbols": ["Si", "Si", "Si", "Si", "Si", "Si", "Si", "Si", "Si", "Si", "Si", "Si", "Si", "Si", "Sn", "Si", "Si", "Si", "Si", "Si", "Si", "Si", "Si", "Si", "Si", "Si", "Si", "Si", "Si", "Sn", "Si", "Sn"], "positions_A": [[0.0, 0.0, 0.984], [0.0, 1.372, 2.951], [1.94, 2.743, 2.951], [1.94, 4.114, 0.984], [0.0, 0.0, 4.918], [0.0, 1.372, 6.886], [1.94, 2.743, 6.886], [1.94, 4.114, 4.918], [0.0, 5.486, 0.984], [0.0, 6.858, 2.951], [1.94, 8.229, 2.951], [1.94, 9.6, 0.984], [0.0, 5.486, 4.918], [0.0, 6.858, 6.886], [1.94, 8.229, 6.886], [1.94, 9.6, 4.918], [3.879, 0.0, 0.984], [3.879, 1.372, 2.951], [5.819, 2.743, 2.951], [5.819, 4.114, 0.984], [3.879, 0.0, 4.918], [3.879, 1.372, 6.886], [5.819, 2.743, 6.886], [5.819, 4.114, 4.918], [3.879, 5.486, 0.984], [3.879, 6.858, 2.951], [5.819, 8.229, 2.951], [5.819, 9.6, 0.984], [3.879, 5.486, 4.918], [3.879, 6.858, 6.886], [5.819, 8.229, 6.886], [5.819, 9.6, 4.918]]}, "structure_after_relaxing": {"cell_A": [[7.758, 0.0, 0.0], [0.0, 10.972, 0.0], [0.0, 0.0, 7.861]], "symbols": ["Si", "Si", "Si", "Si", "Si", "Si", "Si", "Si", "Si", "Si", "Si", "Si", "Si", "Si", "Sn", "Si", "Si", "Si", "Si", "Si", "Si", "Si", "Si", "Si", "Si", "Si", "Si", "Si", "Si", "Sn", "Si", "Sn"], "positions_A": [[-0.01, 0.056, 1.024], [-0.005, 1.42, 2.931], [1.918, 2.743, 2.93], [1.916, 4.073, 1.003], [0.088, 0.156, 4.879], [0.018, 1.399, 6.898], [1.939, 2.773, 6.896], [1.916, 4.082, 4.891], [0.002, 5.435, 1.005], [0.015, 6.827, 2.929], [1.935, 8.24, 2.939], [1.932, 9.722, 1.116], [-0.022, 5.464, 4.894], [-0.074, 6.726, 6.901], [1.835, 8.355, 6.867], [1.928, 9.734, 4.764], [3.902, 0.033, 1.004], [3.884, 1.425, 2.93], [5.837, 2.729, 2.946], [5.833, 4.059, 1.017], [3.796, 0.134, 4.892], [3.86, 1.396, 6.896], [5.816, 2.747, 6.877], [5.831, 4.06, 4.875], [3.867, 5.337, 1.118], [3.858, 6.822, 2.923], [5.818, 8.128, 2.835], [5.844, 9.616, 1.015], [3.887, 5.368, 4.772], [3.958, 6.722, 6.893], [5.941, 8.223, 7.011], [5.836, 9.603, 4.901]]}}, "superlattice_before_relaxing": {"cell_A": [[7.758, 0.0, 0.0], [0.0, 10.972, 0.0], [0.0, 0.0, 31.377]], "symbols": ["Si", "Si", "Ge", "Si", "Si", "Si", "Si", "Si", "Si", "Si", "Ge", "Si", "Si", "Ge", "Si", "Ge", "Ge", "Si", "Si", "Si", "Ge", "Ge", "Si", "Ge", "Ge", "Ge", "Si", "Ge", "Ge", "Ge", "Si", "Ge", "Si", "Si", "Ge", "Si", "Si", "Si", "Si", "Si", "Si", "Si", "Ge", "Si", "Si", "Ge", "Si", "Ge", "Ge", "Si", "Si", "Si", "Ge", "Ge", "Si", "Ge", "Ge", "Ge", "Si", "Ge", "Ge", "Ge", "Si", "Ge", "Si", "Si", "Si", "Si", "Si", "Si", "Si", "Si", "Si", "Si", "Si", "Si", "Si", "Si", "Sn", "Si", "Si", "Si", "Si", "Si", "Si", "Si", "Si", "Si", "Si", "Si", "Si", "Si", "Si", "Sn", "Si", "Sn", "Si", "Si", "Si", "Si", "Si", "Si", "Si", "Si", "Si", "Si", "Si", "Si", "Si", "Si", "Sn", "Si", "Si", "Si", "Si", "Si", "Si", "Si", "Si", "Si", "Si", "Si", "Si", "Si", "Si", "Sn", "Si", "Sn"], "positions_A": [[0.02, 0.027, 0.971], [7.743, 1.346, 2.928], [1.924, 2.746, 2.935], [1.902, 4.107, 0.962], [7.75, 0.053, 4.898], [0.002, 1.373, 6.856], [1.894, 2.774, 6.85], [1.902, 4.109, 4.909], [7.751, 5.464, 1.0], [7.742, 6.811, 2.929], [1.894, 8.234, 2.905], [1.903, 9.615, 0.96], [0.02, 5.491, 4.872], [0.003, 6.838, 6.857], [1.922, 8.259, 6.877], [1.902, 9.615, 4.911], [3.859, 0.001, 0.999], [3.896, 1.398, 2.926], [5.835, 2.718, 2.906], [5.856, 4.08, 0.981], [3.889, 0.029, 4.87], [3.876, 1.43, 6.857], [5.862, 2.747, 6.877], [5.857, 4.079, 4.888], [3.886, 5.436, 0.971], [3.897, 6.866, 2.928], [5.863, 8.204, 2.935], [5.858, 9.584, 0.981], [3.857, 5.465, 4.901], [3.875, 6.895, 6.859], [5.835, 8.231, 6.85], [5.859, 9.584, 4.889], [0.02, 0.027, 8.799], [7.743, 1.346, 10.755], [1.924, 2.746, 10.763], [1.902, 4.107, 8.79], [7.75, 0.053, 12.725], [0.002, 1.373, 14.683], [1.894, 2.774, 14.677], [1.902, 4.109, 12.736], [7.751, 5.464, 8.827], [7.742, 6.811, 10.756], [1.894, 8.234, 10.733], [1.903, 9.615, 8.788], [0.02, 5.491, 12.7], [0.003, 6.838, 14.684], [1.922, 8.259, 14.705], [1.902, 9.615, 12.739], [3.859, 0.001, 8.826], [3.896, 1.398, 10.754], [5.835, 2.718, 10.734], [5.856, 4.08, 8.809], [3.889, 0.029, 12.698], [3.876, 1.43, 14.684], [5.862, 2.747, 14.704], [5.857, 4.079, 12.716], [3.886, 5.436, 8.798], [3.897, 6.866, 10.755], [5.863, 8.204, 10.762], [5.858, 9.584, 8.809], [3.857, 5.465, 12.729], [3.875, 6.895, 14.686], [5.835, 8.231, 14.677], [5.859, 9.584, 12.716], [7.749, 0.056, 16.679], [7.753, 1.42, 18.586], [1.918, 2.743, 18.585], [1.916, 4.073, 16.658], [0.088, 0.156, 20.534], [0.018, 1.399, 22.552], [1.939, 2.773, 22.551], [1.916, 4.082, 20.546], [0.002, 5.435, 16.66], [0.015, 6.827, 18.584], [1.935, 8.24, 18.594], [1.932, 9.722, 16.771], [7.736, 5.464, 20.549], [7.685, 6.726, 22.556], [1.835, 8.355, 22.522], [1.928, 9.734, 20.419], [3.902, 0.033, 16.659], [3.884, 1.425, 18.584], [5.837, 2.729, 18.601], [5.833, 4.059, 16.672], [3.796, 0.134, 20.547], [3.86, 1.396, 22.551], [5.816, 2.747, 22.532], [5.831, 4.06, 20.53], [3.867, 5.337, 16.773], [3.858, 6.822, 18.578], [5.818, 8.128, 18.49], [5.844, 9.616, 16.67], [3.887, 5.368, 20.427], [3.958, 6.722, 22.548], [5.941, 8.223, 22.666], [5.836, 9.603, 20.556], [7.749, 0.056, 24.54], [7.753, 1.42, 26.447], [1.918, 2.743, 26.446], [1.916, 4.073, 24.519], [0.088, 0.156, 28.395], [0.018, 1.399, 30.413], [1.939, 2.773, 30.412], [1.916, 4.082, 28.407], [0.002, 5.435, 24.521], [0.015, 6.827, 26.444], [1.935, 8.24, 26.455], [1.932, 9.722, 24.632], [7.736, 5.464, 28.409], [7.685, 6.726, 30.417], [1.835, 8.355, 30.383], [1.928, 9.734, 28.28], [3.902, 0.033, 24.52], [3.884, 1.425, 26.445], [5.837, 2.729, 26.462], [5.833, 4.059, 24.533], [3.796, 0.134, 28.408], [3.86, 1.396, 30.412], [5.816, 2.747, 30.393], [5.831, 4.06, 28.391], [3.867, 5.337, 24.634], [3.858, 6.822, 26.439], [5.818, 8.128, 26.351], [5.844, 9.616, 24.531], [3.887, 5.368, 28.288], [3.958, 6.722, 30.409], [5.941, 8.223, 30.527], [5.836, 9.603, 28.417]]}, "superlattice_after_relaxing": {"cell_A": [[7.758, 0.0, 0.0], [0.0, 10.972, 0.0], [0.0, 0.0, 31.377]], "symbols": ["Si", "Si", "Ge", "Si", "Si", "Si", "Si", "Si", "Si", "Si", "Ge", "Si", "Si", "Ge", "Si", "Ge", "Ge", "Si", "Si", "Si", "Ge", "Ge", "Si", "Ge", "Ge", "Ge", "Si", "Ge", "Ge", "Ge", "Si", "Ge", "Si", "Si", "Ge", "Si", "Si", "Si", "Si", "Si", "Si", "Si", "Ge", "Si", "Si", "Ge", "Si", "Ge", "Ge", "Si", "Si", "Si", "Ge", "Ge", "Si", "Ge", "Ge", "Ge", "Si", "Ge", "Ge", "Ge", "Si", "Ge", "Si", "Si", "Si", "Si", "Si", "Si", "Si", "Si", "Si", "Si", "Si", "Si", "Si", "Si", "Sn", "Si", "Si", "Si", "Si", "Si", "Si", "Si", "Si", "Si", "Si", "Si", "Si", "Si", "Si", "Sn", "Si", "Sn", "Si", "Si", "Si", "Si", "Si", "Si", "Si", "Si", "Si", "Si", "Si", "Si", "Si", "Si", "Sn", "Si", "Si", "Si", "Si", "Si", "Si", "Si", "Si", "Si", "Si", "Si", "Si", "Si", "Si", "Sn", "Si", "Sn"], "positions_A": [[0.005, 0.11, 1.0], [7.727, 1.344, 2.995], [1.913, 2.718, 2.969], [1.889, 4.058, 0.989], [7.752, 0.029, 4.94], [0.002, 1.372, 6.882], [1.894, 2.773, 6.869], [1.904, 4.11, 4.926], [7.741, 5.423, 0.982], [7.74, 6.807, 2.91], [1.893, 8.243, 2.935], [1.899, 9.748, 1.09], [0.027, 5.501, 4.877], [0.007, 6.835, 6.879], [1.924, 8.256, 6.929], [1.906, 9.595, 4.96], [3.891, 0.063, 0.951], [3.912, 1.404, 2.931], [5.847, 2.713, 2.959], [5.87, 3.994, 0.991], [3.888, 0.019, 4.874], [3.878, 1.427, 6.867], [5.864, 2.751, 6.895], [5.855, 4.103, 4.914], [3.894, 5.303, 1.108], [3.902, 6.868, 2.956], [5.868, 8.213, 2.965], [5.885, 9.608, 1.024], [3.851, 5.483, 4.943], [3.873, 6.892, 6.912], [5.834, 8.224, 6.89], [5.856, 9.57, 4.931], [0.02, 0.033, 8.831], [7.742, 1.348, 10.787], [1.922, 2.749, 10.795], [1.902, 4.099, 8.816], [7.744, 0.06, 12.757], [-0.007, 1.364, 14.727], [1.901, 2.749, 14.717], [1.902, 4.098, 12.78], [7.753, 5.457, 8.851], [7.743, 6.8, 10.787], [1.891, 8.233, 10.769], [1.902, 9.619, 8.828], [0.018, 5.487, 12.743], [-0.001, 6.859, 14.72], [1.932, 8.262, 14.721], [1.902, 9.626, 12.767], [3.86, 0.006, 8.855], [3.897, 1.404, 10.788], [5.837, 2.719, 10.764], [5.858, 4.074, 8.837], [3.893, 0.034, 12.735], [3.882, 1.394, 14.761], [5.853, 2.751, 14.758], [5.857, 4.067, 12.754], [3.886, 5.426, 8.841], [3.895, 6.859, 10.796], [5.864, 8.196, 10.79], [5.861, 9.584, 8.842], [3.859, 5.456, 12.77], [3.879, 6.889, 14.728], [5.826, 8.261, 14.712], [5.859, 9.583, 12.734], [7.761, -0.019, 16.65], [7.765, 1.424, 18.517], [1.928, 2.769, 18.55], [1.934, 4.12, 16.629], [0.086, 0.186, 20.489], [0.018, 1.401, 22.524], [1.938, 2.774, 22.53], [1.913, 4.077, 20.527], [0.015, 5.47, 16.678], [0.017, 6.828, 18.602], [1.934, 8.231, 18.565], [1.935, 9.595, 16.646], [7.73, 5.452, 20.542], [7.68, 6.726, 22.535], [1.83, 8.357, 22.469], [1.921, 9.755, 20.369], [3.871, -0.023, 16.704], [3.868, 1.42, 18.578], [5.825, 2.736, 18.546], [5.821, 4.144, 16.659], [3.793, 0.144, 20.54], [3.858, 1.398, 22.538], [5.815, 2.743, 22.511], [5.833, 4.036, 20.502], [3.861, 5.467, 16.639], [3.853, 6.82, 18.547], [5.816, 8.118, 18.461], [5.818, 9.599, 16.634], [3.891, 5.348, 20.381], [3.96, 6.727, 22.492], [5.942, 8.232, 22.625], [5.84, 9.62, 20.512], [7.749, 0.053, 24.506], [7.754, 1.419, 26.414], [1.92, 2.741, 26.412], [1.917, 4.08, 24.491], [0.094, 0.152, 28.363], [0.027, 1.412, 30.369], [1.934, 2.797, 30.371], [1.916, 4.09, 28.363], [0.001, 5.439, 24.499], [0.013, 6.836, 26.415], [1.936, 8.24, 26.421], [1.931, 9.715, 24.592], [7.739, 5.464, 28.366], [7.69, 6.698, 30.384], [1.822, 8.352, 30.376], [1.926, 9.723, 28.257], [3.899, 0.029, 24.491], [3.883, 1.419, 26.41], [5.835, 2.728, 26.428], [5.831, 4.064, 24.503], [3.791, 0.129, 28.369], [3.855, 1.431, 30.335], [5.826, 2.744, 30.339], [5.833, 4.07, 28.35], [3.868, 5.348, 24.589], [3.86, 6.827, 26.399], [5.817, 8.137, 26.327], [5.843, 9.617, 24.499], [3.886, 5.374, 28.248], [3.954, 6.725, 30.373], [5.954, 8.191, 30.499], [5.838, 9.605, 28.405]]}, "run_times": ["r²SCAN+rVV10 relaxation of the 32-atom cell in our DFT code, 2 runs (32 atoms): 9 to 20 s each on 16 vCPUs (AMD EPYC, Intel Xeon).", "HSE06 levels of the 32-atom cell in our DFT code, 2 runs (32 atoms): 13 to 23 s each on 16 vCPUs (AMD EPYC, Intel Xeon).", "r²SCAN+rVV10 relaxation of a random cell of 256 atoms in our DFT code, 8 runs (256 atoms): 81 to 336 s each on 32 vCPUs (AMD EPYC, Intel Xeon).", "HSE06 levels of a random cell of 256 atoms in our DFT code, 4 runs (256 atoms): 19 to 22 s each on one H100.", "HSE06 levels of a random cell of 256 atoms in our DFT code, 4 runs (256 atoms): 16 to 19 s each on one H200."]}